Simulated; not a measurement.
{"formula": "CrRuAs", "space_group": "Pnma", "property": "band gap", "method": {"name": "HSE06, without phonons or spin–orbit coupling", "program": "dft", "known_error": "In our tests on 44 magnetic insulators of 3d metals, HSE06 missed the measured gap, mostly an edge of absorption, by 0.7 eV on average, and was usually too wide."}, "notes": ["HSE06's band edges were sought on its k-mesh, at points where the ground state's bands lie at or near their edges, and where its own levels pointed to a narrower gap. So a place that symmetry doesn't fix is usually taken from those bands, and is only rough.", "HSE06 can open a false gap in a magnetic chalcogenide, pnictide or intermetallic compound of V, Cr, Fe, Co or Ni that is really a metal, or make a real gap far too wide: in one of our tests three times the measured one.", "Coordinates of k are in the reciprocal axes of the conventional cell.", "The remaining notes are on the crystal's structure and ground state.", "r²SCAN can give a metal moments that are too large, or that the real one lacks, and can choose the wrong order.", "r²SCAN's large moments on Cr made several metals' volumes over 5% too large in our tests."], "caution": "The crystal's structure or ground state is in some doubt; see the notes after the results.", "values": {"band_gap_eV": 0.17, "gap_type": "indirect", "valence_top_at": "Γ", "conduction_bottom_at": "near k = (0, 0.24, 0)", "least_direct_gap_eV": 0.38, "least_direct_gap_at": "near k = (0, 0.05, 0)"}, "structure": {"cell": {"a": 6.324, "b": 3.93, "c": 7.167}, "sites": [["Cr", "4c", 0.0271, 0.25, 0.1822], ["Ru", "4c", 0.1466, 0.25, 0.5625], ["As", "4c", 0.266, 0.25, 0.8796]], "relaxed_in": "r²SCAN", "starting_structure": "a calculated one from the Open Quantum Materials Database"}, "ground_state": {"method": "r²SCAN", "program": "dft", "energy_above_hull_meV_per_atom": 0, "band_gap_eV": 0.0, "magnetic_order": "antiferromagnetic"}, "notes_on_the_results": {"notes": ["The remaining notes are on the crystal's structure and ground state.", "The ground state's bands, in r²SCAN, touch or overlap only slightly, and that functional can close a real gap."]}, "run_times": {"this_property": ["HSE06 single point with band energies, 3 runs (12 atoms, 108 k-points, spin-polarised): from 1.8 min (bands at 7 k-points) to 2.4 min (bands at 5 k-points) on 16 vCPUs (AMD EPYC), summing to 6.5 min.", "HSE06 single point (12 atoms, 108 k-points, spin-polarised): 69 s on 16 vCPUs (AMD EPYC).", "Together these used 2.0 vCPU-hours."]}}